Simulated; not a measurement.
{"formula": "MoSe2", "space_group": "P6_3/mmc", "property": "the elastic constants, and the bulk, shear and Young's moduli", "method": {"name": "small strains, starting from the crystal as relaxed in PBEsol", "program": "our DFT code", "run_in": "PBEsol", "as_run": ["Our DFT code strained the relaxed crystal, in PBEsol."], "by_quantity": ["bulk modulus: PBEsol, Hill's mean"], "in_general": "The cell is strained slightly along each independent direction, its atoms are relaxed, and the elastic constants are read from the stresses, in the ground state's own method and magnetic order. The moduli are Hill's means for a dense polycrystal at 0 K. They say how a perfect crystal gives at first, and nothing of when it yields or breaks. Our DFT code, VASP or ABINIT gives the forces and stresses, and our own scripts fit the constants to them. Outside our DFT code they also relax the atoms, and they correct VASP's stress for its cutoff."}, "notes": ["Our DFT code strained the relaxed crystal, in PBEsol."], "caution": "Some of these results are doubtful; see the notes after them.", "structure": {"cell": {"a": 3.269, "c": 13.123}, "sites": [["Mo", "2c", "1/3", "2/3", 0.25], ["Se", "4f", "1/3", "2/3", 0.6232]], "relaxed_in": "PBEsol", "starting_structure": "a calculated one from the Materials Project"}, "values": {"bulk_modulus_in_GPa": 40, "shear_modulus_in_GPa": 32, "Young's_modulus_in_GPa": 75}, "notes_on_the_results": {"notes": ["Elastic constants in GPa (atoms relaxed under strains of about 1%, x along a and y in the plane of a and b): C₁₁ = 182, C₁₂ = 40.3, C₁₃ = 7.1, C₃₃ = 28.4, C₄₄ = 13.3.", "A polycrystal, by Hill's mean: bulk modulus 40.3 GPa, shear modulus 31.8 GPa, Young's modulus 75.5 GPa, Poisson's ratio 0.19. The crystal is so anisotropic that the mean is only a rough guide, since Reuss's and Voigt's bounds put the bulk modulus between 24.8 and 55.8 GPa and the shear modulus between 21.5 and 42.1 GPa."]}, "run_times": {"this_calculation": ["Our DFT code, PBEsol relaxation in a fixed cell for the elastic constants, 3 runs (6 atoms, 676 k-points): from 18 s (1 step) to 78 s (5 steps) on 4 vCPUs (Intel Xeon), summing to 2.6 min.", "Our DFT code, PBEsol relaxation in a fixed cell for the elastic constants, 2 runs (6 atoms, 676 k-points, 4 steps): 36 s each on 16 vCPUs (Intel Xeon).", "Our DFT code, PBEsol single point for the elastic constants (6 atoms, 676 k-points): 14 s on 4 vCPUs (Intel Xeon).", "Together these used 31 vCPU-minutes."]}}